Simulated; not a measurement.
{"formula": "YScSeS", "space_group": "R3m", "property": "optical response and colour of a metal", "method": {"name": "r²SCAN", "program": "dft", "known_error": "In our tests on 21 metals, its reflectance near 633 nm missed the measured one by 4 percentage points in the median, but by 19 to 28 in copper, TiN and AuAl₂, and in an earlier test by 38 in VN."}, "notes": ["The spectrum is that of independent particles, without local fields or spin–orbit coupling. The free electrons' damping isn't calculated, but taken as 0.1 eV. The transitions between bands are smeared by 0.1 eV, and their lifetimes, which would smooth peaks and dips, are left out.", "A reflectance is a flat surface's at normal incidence, and the colour is that of its mirror reflection in daylight. They and ε are means over polarisations. The film is free-standing and has that mean ε, and the sunlight is AM1.5G. The sphere is far smaller than the wavelength, and a value for a range is a mean over photon energy. The dip is the lowest clear local minimum from 390 to 750 nm, and its place is only rough."], "caution": "Some of these results are doubtful; see the notes after them.", "structure": {"cell": {"a": 3.795, "c": 20.123}, "sites": [["Y", "3a", 0, 0, 0], ["Sc", "3a", 0, 0, 0.1855], ["Se", "3a", 0, 0, 0.4282], ["S", "3a", 0, 0, 0.5895]], "relaxed_in": "r²SCAN", "starting_structure": "a calculated one from the Alexandria database"}, "values": {"unscreened_plasma_energy_of_free_electrons_eV": null, "polarisation_of_plasmon_and_onset": "none, as they are those of the mean ε", "lowest_plasmon_eV": null, "interband_onset_eV": null, "reflectance_percent": {"450 nm": 29, "550 nm": 48, "633 nm": 63, "650 nm": 63}, "permittivity_at_633_nm": {"ε1": -7.4, "ε2": 12}, "dip_in_reflectance": {"wavelength_nm": 390, "reflectance_percent": 15}, "interband_ε2": {"0.5 eV": 52, "0.75 eV": 58, "1 eV": 31, "1.25 eV": 21, "1.5 eV": 18, "2 eV": 11, "3 eV": 3.4, "5 eV": 5.9}, "plasmonic_quality_−ε1/ε2_at_633_nm": 0.59, "colour_CIELAB": {"L*": 76, "a*": 6, "b*": 27, "C*": 27}, "sunlight_absorbed_by_an_opaque_piece_percent": 48, "daylight_through_a_10_nm_film_percent": 49, "width_of_hyperbolic_range_eV": 0.0, "absorption_of_a_small_sphere_in_water_um2_per_um3": {"400 to 700 nm": 32, "700 to 1350 nm": 6.4}, "mean_interband_ε2_from_800_to_2500_nm": 36}, "ground_state": {"method": "r²SCAN", "program": "dft", "energy_above_hull_meV_per_atom": 56, "magnetic_order": "none"}, "notes_on_the_results": {"notes": ["In this method it is a semimetal, whose few free carriers depend on how the Fermi level is smeared. Their plasma energy comes out about 1.3 eV (1.4 across c and 1.0 along c), which is too rough to count as a value, and the plasmon gets none either.", "Up to 8 eV, the mean ε₂ of the transitions between bands has local peaks of 65 at 0.6 eV, 7.6 at 4.4 eV, 7.8 at 5.8 eV and 7.0 at 7.5 eV. It is already over 1 at 0.3 eV, the lowest energy that is looked at, so no onset is given.", "At 633 nm, depending on the polarisation, it reflects 64% across c and 61% along c, a contrast of 3 points.", "Between 0.5 and 5 eV, a small sphere of it in water absorbs with its most prominent peak at 2.23 eV, where its cross-section for each volume is 43 μm² per μm³ and ε is −2.6 + 4.2i for the polarisation that absorbs most. The sphere's plasmon needs ε₁ near −3.5 and a small ε₂.", "From 0.77 eV to 1.82 eV, ε₁ is negative for one polarisation and positive for another, and that is the widest of several such stretches. But to count as hyperbolic it has to be larger in size than ε₂ in both, and no such range is 0.05 eV wide. Within that stretch it comes nearest at 1.28 eV, where ε is −8.6 + 21i across c and 11 + 20i along c.", "The remaining notes are on the crystal's structure and ground state.", "Another structure of this formula, one from our own calculations in space group P6_3mc, lies 51 meV per atom below the crystal."]}, "run_times": {"this_property": ["r²SCAN single point with independent-particle optics (4 atoms, 864 k-points, 58 bands, k·p interpolation between the k-points): 28 s on 4 vCPUs (AMD EPYC)."]}}